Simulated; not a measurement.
{"formula": "RbMnPuSe3", "space_group": "P2_1/m", "property": "refractive index and optical absorption", "method": {"name": "r²SCAN+rVV10 by independent particles, moved to HSE06's gap, without excitons, local fields, phonons or spin–orbit coupling", "program": "dft", "known_error": "We have no test on magnets, and in our tests on 54 other crystals with direct gaps over 1.2 eV, it missed the refractive index measured below the gap by 3% on average."}, "notes": ["Spin–orbit coupling, which is left out, splits a partly filled f shell, and may change the gap and this spectrum markedly.", "The onsets share the error of HSE06's gap. We have no test on such magnets, and in our tests on four magnetic dioxides of actinides HSE06 missed the measured gap by 0.3 eV on average.", "The remaining notes are on the crystal's structure and ground state.", "A partly filled 5f shell has several states in r²SCAN, and a calculation can end in one that is up to 0.1 eV per atom above the lowest, with another gap and another ranking of the magnetic orders.", "r²SCAN puts the filled 5f levels of plutonium too high and the empty ones too low, so the real gap may be much wider than r²SCAN's.", "r²SCAN+rVV10 can choose the wrong magnetic order, or give one to a crystal that really has none."], "caution": "Some of these results are doubtful; see the notes after them.", "values": {"refractive_index_at_long_wavelengths": 2.21, "electronic_permittivity": 4.9, "refractive_index_at_589_nm": 2.36, "refractive_index_at_589_nm_by_polarisation": {"at 34° from a": 2.12, "at 51° from c": 2.46, "along b": 2.47}, "birefringence_at_long_wavelengths": 0.249, "birefringence_at_589_nm": 0.354, "abbe_number": null, "onset_of_direct_absorption_at_1_per_μm_eV": 2.49, "onset_above_band_gap_eV": 0.39, "onset_of_direct_absorption_at_10_per_μm_eV": 3.29, "direct_absorption_at_589_nm_per_μm": 0, "efficiency_of_an_ideal_solar_cell_0.5_μm_thick_by_direct_absorption_percent": 10.3}, "structure": {"cell": {"a": 9.216, "b": 4.276, "c": 9.8, "beta": 107.14}, "sites": [["Rb", "2e", 0.2063, 0.25, 0.2365], ["Mn", "2e", 0.0808, 0.25, 0.601], ["Pu", "2e", 0.6719, 0.25, 0.1436], ["Se", "2e", 0.1123, 0.25, 0.8604], ["Se", "2e", 0.5349, 0.25, 0.839], ["Se", "2e", 0.8024, 0.25, 0.4662]], "relaxed_in": "r²SCAN+rVV10", "starting_structure": "a calculated one from the Alexandria database"}, "ground_state": {"method": "r²SCAN+rVV10", "program": "dft", "energy_above_hull_meV_per_atom": 21, "magnetic_order": "antiferromagnetic"}, "notes_on_the_results": {"notes": ["Every transition is moved up by 1.64 eV, which makes the least direct gap 2.33 eV, as in HSE06. The band gap in HSE06 is 2.10 eV, and without phonons nothing is absorbed between the two.", "The transition across r²SCAN+rVV10's least direct gap is forbidden or nearly so: its Kane energy 2|p|²/m is under 0.01 eV. The first transition at that point whose mean Kane energy is 1 eV or more lies 1.13 eV higher.", "Some polarisation reaches 1 per μm at 2.46 eV, and at 2.95 eV all of them do, a spread of 0.48 eV. The first polarisation lies along b and the last at 27° from a, 90° apart.", "Up to 9 eV, the mean ε₂, smoothed by 0.1 eV, has peaks of 3.5 at 3.5 eV and 5.3 at 6.1 eV.", "The mean index rises by 0.1763 from 656 to 486 nm, for an Abbe number of 7.7, which doesn't count, since the crystal absorbs at or near those wavelengths.", "Sunlight (AM1.5G) offers 12.5 mA/cm² above the band gap of 2.10 eV, of which a film 500 nm thick on a mirror, with no reflection at its front, absorbs 6.3 by direct transitions. With only the radiative loss of a perfect absorber with that gap, a film's efficiency would be 10.3%. That is as uncertain as the absorption near the edge.", "The shift exceeds the gap that it corrects, so the strength of the absorption near the edge is uncertain. Where that absorption is strong, the index is uncertain too, even at long wavelengths. In a magnet one shift for all transitions is crude, and those within an ion's own shell, which colour many such crystals, are missing. With Pu, spin–orbit coupling could lower the edge by anything from almost nothing to about 1.2 eV, and no value from this spectrum is corrected for that. If p, d or f levels of Pu form a band edge, spin–orbit coupling mixes them, which can brighten a weak or forbidden transition, though not one that parity forbids, and can shrink the spread between polarisations. r²SCAN+rVV10 misplaces the f levels of Pu, so the transitions from or to them are unreliable.", "The remaining notes are on the crystal's structure and ground state.", "The ground state's moments on plutonium are the spins alone, without the orbital moments that spin–orbit coupling brings. The real moments on plutonium, and their order, may be quite different, or they may vanish.", "The ground state's band edges weren't searched for again with spin–orbit coupling, so its gap with that may be too wide."]}, "run_times": {"this_property": ["HSE06 single point with band energies, 2 runs (24 atoms, 15 k-points, bands at 10 k-points, spin-polarised): 32 to 52 min each on 32 vCPUs (Intel Xeon).", "PBEsol+U single point, 2 runs (24 atoms, 6 k-points, spin-polarised): 70 s to 3.0 min each on 4 vCPUs (Intel Xeon).", "PBEsol+U search for the lowest filling of the orbitals (24 atoms, 6 k-points, spin-polarised, light settings): 2.0 min on 16 vCPUs (Intel Xeon).", "r²SCAN+rVV10 single point with independent-particle optics, 2 runs (24 atoms, 60 k-points, spin-polarised): 7.7 min (1 k-point for the optics, 106 empty bands) and 2.3 h (197 empty bands, k·p interpolation between the k-points) on 16 vCPUs (Intel Xeon).", "Together these used 84 vCPU-hours."]}}